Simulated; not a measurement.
{"subject": "Segregation of Mo in place of Al to the Σ3 (112)[1-10] symmetric tilt boundary of IrAl (CsCl type)", "series": ["Guests in place of Al at the Σ3 (112)[1-10] symmetric tilt boundary of IrAl (CsCl type), in which the guest changes", "Mo in place of Al at the grain boundaries of IrAl (CsCl type), in which the boundary changes"], "method": "Plane-wave PAW r²SCAN, at a cutoff of 570 eV, with no spin–orbit coupling, zero-point energy or entropy. The periodic cell has 160 sites and one guest for every 0.88 nm² of the boundary, 9.9 Å from its images. Its size is fixed, and its second boundary, whose atoms are held, is 12.4 Å away. The learned potential PET-MAD proposed forms at the boundary from 30 starts. r²SCAN relaxed 3 of those forms, mostly the likeliest to be lowest. The perfect crystal, in a cell of 128 sites, was searched likewise. Throughout, the perfect crystal included, the guest replaces one Al atom. It may prefer another sort of site, which isn't compared here. A guest beside a vacancy wasn't tried, and a large one may lie lower there. Relaxations ran to 0.015 eV/Å, looser than the program's default, on 4 k-points with a Gaussian smearing of 0.25 eV. Each energy is a single point on 27 k-points, at a smearing of 0.15 eV, with a search for lower electronic states, extrapolated to no smearing. In those the program solves a few k-points and interpolates to the rest, which isn't its default, and the search's trials take a coarser mesh. The other cells' meshes are about as dense. The other methods are such single points on r²SCAN's lowest structures, scaled to their own volume of IrAl: PBEsol (330 eV, lengths × 0.9984) and RPBE (330 eV, lengths × 1.0128). Neighbours are an element's atoms up to 1.25 times as far as its nearest. A segregation energy is a form's energy less that of the guest's lowest form in the perfect crystal, so a negative one means that the boundary binds it. Whether the guest would dissolve or precipitate isn't tested.", "known_errors": "In our tests on 6 cases in conducting compounds, twice the area moved the lowest segregation energy by 0.03 eV on average (3% of the mean size, and at most 0.05 eV), and the change in the work of separation by 0.02 eV on average (2% of the mean size, and at most 0.03 eV). Harder searches on other potentials found a form over 0.05 eV lower, in the bulk or at the boundary, in 1 of 20 random cases, and on the faces in 1 of 20. The wider cells were of NiAl, RuAl and TiN, the searches were in those, ZrN and TaN, and neither had a silicide or an antisite. Perfect IrAl is barely stable against vacancies, and in r²SCAN slightly unstable. ", "lab_check": "Too few measurements could be compared to pass or fail our segregation energies in conducting compounds. Against the only one, a loosely measured free energy in NiAl, r²SCAN bound the guest too strongly, by 438% of the measured size.", "clean_boundary": {"method": "r²SCAN", "crystal": "CsCl type", "sigma": 3, "disorientation_deg": 60.0, "energy_J_m2": 0.603, "excess_volume_A": 0.17, "work_of_separation_J_m2": 4.16, "roomiest_hole_radius_A": 1.9, "roomiest_hole_radius_in_the_bulk_A": 1.67, "repeat_in_coincidence_cells": 1, "found_by": "A search of 1,282 trials on interatomic potentials, ranked by the learned PET-MAD, varied the grains' slide, the boundary's number of atoms and its repeat, at the crystal's composition. r²SCAN relaxed the lowest candidates, and this is the lowest of those that ended soundly, or the simplest that ties with it."}, "in_the_perfect_crystal": [{"form": "in place of Al", "r²SCAN": {"site_without_the_guest": {"neighbours": "8 Ir at a mean 2.59 Å and 6 Al at a mean 2.99 Å", "Voronoi_volume_A3": 13.4}, "guest_to_neighbours_A": {"Ir": [2.65, 2.65, 2.65, 2.65, 2.65, 2.65, 2.65, 2.65], "Al": [2.99, 2.99, 2.99, 2.99, 2.99, 2.99]}, "guest_Voronoi_volume_A3": 14.0, "largest_move_of_the_host_A": 0.06, "guest_Bader_charge_e": 0.9, "guest_Hirshfeld_moment_muB": 1.5}, "PBEsol": {"guest_Hirshfeld_moment_muB": 1.25}, "RPBE": {"guest_Hirshfeld_moment_muB": 1.4}}], "at_the_boundary": [{"form": "in place of Al, on the plane (the roomiest site)", "such_places_per_nm2": 4.56, "r²SCAN": {"site_without_the_guest": {"neighbours": "8 Ir at a mean 2.65 Å and 6 Al at a mean 3.04 Å", "Voronoi_volume_A3": 14.3}, "guest_to_neighbours_A": {"Ir": [2.52, 2.65, 2.66, 2.67, 2.7, 2.7, 2.73, 2.75], "Al": [2.87, 2.87, 2.99, 3.0, 3.21, 3.24]}, "guest_Voronoi_volume_A3": 14.4, "largest_move_of_the_host_A": 0.23, "guest_Bader_charge_e": 1.03, "guest_Hirshfeld_moment_muB": 0.0, "segregation_energy_eV": -0.88}, "PBEsol": {"guest_Hirshfeld_moment_muB": 0.0}, "RPBE": {"guest_Hirshfeld_moment_muB": 0.0}}, {"form": "in place of Al, 1.3 Å from the plane", "such_places_per_nm2": 9.11, "r²SCAN": {"site_without_the_guest": {"neighbours": "7 Ir at a mean 2.60 Å and 6 Al at a mean 2.94 Å", "Voronoi_volume_A3": 13.9}, "guest_to_neighbours_A": {"Al": [2.55, 2.87, 2.87, 3.07, 3.07, 3.14], "Ir": [2.58, 2.7, 2.71, 2.71, 2.74, 2.74, 2.79]}, "guest_Voronoi_volume_A3": 14.7, "largest_move_of_the_host_A": 0.15, "guest_Bader_charge_e": 0.6, "guest_Hirshfeld_moment_muB": 1.34, "segregation_energy_eV": -0.65}}, {"form": "in place of Al, 2.5 Å from the plane (the tightest site)", "such_places_per_nm2": 9.11, "r²SCAN": {"site_without_the_guest": {"neighbours": "8 Ir at a mean 2.60 Å and 6 Al at a mean 3.00 Å", "Voronoi_volume_A3": 13.5}, "guest_to_neighbours_A": {"Ir": [2.59, 2.59, 2.64, 2.64, 2.68, 2.69, 2.69, 2.71], "Al": [2.92, 2.93, 3.01, 3.03, 3.03, 3.06]}, "guest_Voronoi_volume_A3": 14.1, "largest_move_of_the_host_A": 0.1, "guest_Bader_charge_e": 0.93, "guest_Hirshfeld_moment_muB": 1.37, "segregation_energy_eV": -0.25}}], "lowest_form": {"segregation_energy_eV": {"r²SCAN": -0.88, "PBEsol": -1.14, "RPBE": -0.96}, "agreement": "The methods agree on the sign. In r²SCAN, PBEsol and RPBE the boundary binds the guest. They span 0.26 eV, or 23% of the largest."}, "cohesion": {"method": "The cell is parted at a cut whose work is within 3% of the least that was found for the clean boundary, by 13 Å of vacuum, with a dipole correction, and relaxed. The change in the work of separation is the guest's energy on the faces less that in its lowest form at the boundary (Rice and Wang's measure), so a positive one strengthens it and a negative one embrittles it. This is ideal brittle parting, with no plasticity, and it matters only as far as the guest gathers there. r²SCAN relaxed 3 of the potential's forms on the faces.", "lab_check": "Too few measurements could be compared to pass or fail our changes to cohesion in conducting compounds. r²SCAN had the right sign for 0 of 2 guests that mechanical tests find to strengthen NiAl's boundaries, or for 2 of 2 with the guest left where the cut finds it. No other compound was checked.", "with_the_guest_in_its_lowest_form_on_or_just_under_either_face": {"form": "in place of Al, 0.9 Å beneath the outermost plane of a face that ends in Al and Ir, though open to the vacuum", "r²SCAN": {"site_without_the_guest": {"neighbours": "7 Ir at a mean 2.62 Å and 5 Al at a mean 3.00 Å"}, "guest_to_neighbours_A": {"Ir": [2.43, 2.43, 2.5, 2.72, 2.81, 2.81, 2.83], "Al": [2.89, 2.89, 3.13, 3.14, 3.21]}, "largest_move_of_the_host_A": 0.07, "guest_Bader_charge_e": 1.12, "guest_Hirshfeld_moment_muB": 0.0, "change_in_work_function_eV": 0.04, "segregation_energy_eV": -1.94}, "PBEsol": {"guest_Hirshfeld_moment_muB": 0.0}, "RPBE": {"guest_Hirshfeld_moment_muB": 0.0}, "change_in_work_of_separation_eV_per_guest": {"r²SCAN": -1.05, "PBEsol": -0.93, "RPBE": -0.88}, "at_this_coverage": {"r²SCAN": {"J_m2": -0.19, "percent_of_the_clean_work": -4.6}}, "agreement": "The methods agree on the sign. In r²SCAN, PBEsol and RPBE it lowers the work of separation of the boundary. They span 0.17 eV, or 16% of the largest."}, "with_the_guest_left_where_that_cut_finds_it": {"form": "in place of Al, in the outermost plane of a face that ends in Al and Ir", "r²SCAN": {"site_without_the_guest": {"neighbours": "5 Ir at a mean 2.58 Å and 3 Al at a mean 2.93 Å"}, "guest_to_neighbours_A": {"Ir": [2.54, 2.54, 2.56, 2.6, 2.62], "Al": [2.92, 2.92, 3.1]}, "largest_move_of_the_host_A": 0.09, "guest_Bader_charge_e": 0.94, "guest_Hirshfeld_moment_muB": 0.49, "change_in_work_function_eV": -0.05, "segregation_energy_eV": -0.72}, "PBEsol": {"guest_Hirshfeld_moment_muB": 0.0}, "RPBE": {"guest_Hirshfeld_moment_muB": 0.0}, "change_in_work_of_separation_eV_per_guest": {"r²SCAN": 0.16, "PBEsol": 0.31, "RPBE": 0.21}, "at_this_coverage": {"r²SCAN": {"J_m2": 0.03, "percent_of_the_clean_work": 0.7}}, "agreement": "The methods agree on the sign. In r²SCAN, PBEsol and RPBE it raises the work of this parting, which isn't the easiest. They span 0.15 eV, or 48% of the largest."}}, "structure": {"about": "The lowest form at the boundary, relaxed in r²SCAN, in Å, from the guest outwards. The boundary is normal to z.", "cell": [[8.467, 5.185, 0.0], [-8.467, 5.185, 0.0], [0.0, 0.0, 24.784]], "atoms": "Mo 0.00 0.00 0.00; Ir -0.01 -2.51 0.26; Ir 0.00 -0.54 -2.60; Ir 2.04 1.07 -1.33; Ir -2.04 1.07 -1.33; Ir 2.04 1.03 1.43; Ir -2.05 1.03 1.43; Ir 0.00 -0.66 2.65; Ir -0.01 2.75 0.05; Al 2.07 -1.52 -1.27; Al -2.08 -1.52 -1.27; Al 2.13 -1.57 1.41; Al -2.13 -1.57 1.41; Al 0.00 2.03 -2.49; Al 0.00 1.95 2.59; Al 0.00 -3.15 -2.40; Al 0.00 -3.28 2.63; Al 4.23 0.21 0.07; Al -4.23 0.21 0.07; Al 2.12 0.27 -3.73; Al -2.13 0.27 -3.73; Al 2.12 0.21 3.83; Al -2.12 0.21 3.83; Al 2.13 3.67 -1.27; Al 2.13 3.62 1.40; Al -2.14 3.67 -1.27; Al -2.14 3.62 1.40; Ir 4.17 -2.38 0.06; Ir -4.19 -2.38 0.06; Ir 2.11 -2.33 -3.72; Ir -2.11 -2.33 -3.72; Ir 4.22 -0.61 -2.46; Ir -4.22 -0.61 -2.46; Ir 4.22 -0.66 2.60; Ir -4.22 -0.66 2.60; Ir 2.12 -2.38 3.86; Ir -2.12 -2.38 3.86; Al 0.00 -5.06 0.07; Ir 0.00 1.15 -4.99; Ir 2.13 2.86 -3.72; Ir -2.14 2.86 -3.72; Al 0.00 -1.46 -4.95; Ir 0.00 1.08 5.06; Ir 0.00 4.58 -2.47; Ir 0.00 4.50 2.61; Ir 2.13 2.80 3.85; Ir -2.13 2.80 3.84; Al 4.24 1.99 -2.42; Al -4.24 1.98 -2.42; Al 0.00 -1.52 5.06; Al 4.22 1.93 2.54; Al -4.23 1.93 2.54; Al 0.00 3.73 -4.92; Al 0.00 3.67 5.04; Ir 0.00 -4.05 -4.92; Ir 0.00 -4.11 5.07; Ir 2.12 -0.60 -6.15; Ir -2.13 -0.60 -6.15; Ir 6.36 1.10 -1.30; Ir 6.34 1.02 1.45; Ir 4.24 1.13 -4.92; Ir -4.24 1.13 -4.92; Ir -6.37 1.10 -1.30; Ir -6.35 1.02 1.45; Al 4.22 -1.46 -4.91; Al -4.23 -1.46 -4.91; Ir 2.11 -0.64 6.27; Ir -2.12 -0.64 6.27; Ir 4.23 1.09 5.05; Ir -4.24 1.09 5.05; Al 4.23 -1.50 5.04; Al -4.23 -1.50 5.04; Al 2.12 2.00 -6.15; Al -2.12 2.00 -6.15; Al 2.11 1.96 6.27; Al -2.12 1.96 6.27; Al 2.11 -3.19 -6.14; Al -2.12 -3.19 -6.14; Al 6.35 0.26 -3.68; Al -6.35 0.26 -3.68; Al 2.12 -3.23 6.27; Al -2.12 -3.23 6.27; Al 0.00 0.27 -7.39; Al 6.34 0.20 3.82; Al -6.35 0.20 3.82; Al 0.00 0.23 7.50; Ir 0.00 -2.32 -7.37; Ir 0.00 -2.36 7.49; Ir 0.00 2.88 -7.38; Ir 0.00 2.83 7.49; Al 4.23 0.27 -7.37; Al -4.24 0.27 -7.37; Al 4.23 0.23 7.49; Al -4.24 0.23 7.49; Ir 4.23 -2.32 -7.36; Ir -4.24 -2.32 -7.36; Ir 6.34 -0.59 -6.14; Ir -6.35 -0.59 -6.14; Al 0.00 -4.92 -7.37; Ir 2.12 1.13 -8.56; Ir -2.12 1.13 -8.56; Ir 4.23 -2.36 7.48; Ir -4.24 -2.36 7.48; Ir 6.35 -0.64 6.27; Ir -6.35 -0.64 6.27; Al 2.11 -1.46 -8.59; Al -2.12 -1.46 -8.59; Al 0.00 -4.96 7.50; Ir 2.11 1.11 8.68; Ir -2.12 1.11 8.68; Al 2.11 -1.48 8.72; Al -2.12 -1.48 8.72; Al 2.11 3.73 -8.59; Al -2.12 3.73 -8.59; Al 2.11 3.70 8.71; Al -2.12 3.71 8.71; Ir 0.00 -0.59 -9.81; Ir 0.00 -0.60 9.94; Al 0.00 2.00 -9.84; Al 0.00 1.98 9.97; Al 0.00 -3.19 -9.84; Al 0.00 -3.21 9.97; Ir 4.23 -0.59 -9.81; Ir -4.24 -0.59 -9.81; Ir 6.35 1.13 -8.56; Ir -6.35 1.13 -8.56; Ir 6.35 1.11 8.68; Ir 4.23 -0.60 9.93; Ir -6.35 1.11 8.68; Ir -4.24 -0.60 9.93; Ir 0.00 4.60 -9.82; Al 4.23 1.99 -9.84; Al -4.24 1.99 -9.84; Ir 0.00 4.58 9.94; Al 4.23 1.98 9.96; Al -4.24 1.98 9.96; Al 2.11 0.29 -11.00; Al -2.12 0.29 -11.00; Al 2.11 0.29 11.12; Al -2.12 0.29 11.12; Ir 2.11 -2.32 -10.96; Ir -2.12 -2.32 -10.96; Ir 2.11 -2.32 11.09; Ir -2.12 -2.32 11.09; Ir 2.11 2.86 -10.96; Ir -2.12 2.86 -10.96; Ir 2.11 2.86 11.09; Ir -2.12 2.86 11.09; Ir 0.00 1.16 -12.33; Al 0.00 -1.43 -12.33; Al 6.35 0.29 -11.00; Al -6.35 0.29 -11.00; Al 6.35 0.29 11.12; Al -6.35 0.29 11.12; Al 0.00 3.76 -12.33; Ir 0.00 -4.02 -12.33; Ir 4.23 1.16 -12.33; Ir -4.24 1.16 -12.33; Al 4.23 -1.43 -12.33; Al -4.24 -1.43 -12.33"}, "run_times": ["relaxations with the learned potential PET-MAD, which propose the guest's sites, 3 runs (128 to 160 atoms): 43 to 141 s each on 16 vCPUs (AMD EPYC, Intel Xeon).", "r²SCAN relaxation, 8 runs (128 to 160 atoms): 139 to 2,244 s each on 8 vCPUs (AMD EPYC, Intel Xeon).", "r²SCAN single point, with a search for lower electronic states, in the DFT code (128 atoms): 34 s on one H200.", "r²SCAN single point, with a search for lower electronic states, in the DFT code, 5 runs (128 to 160 atoms): 374 to 3,352 s each on 16 vCPUs (AMD EPYC, Intel Xeon).", "PBEsol stresses of the perfect crystal, for its lattice, in the DFT code (2 atoms): 8 s on 16 vCPUs (AMD EPYC).", "PBEsol single point, with a search for lower electronic states, in the DFT code (128 atoms): 280 s on 16 vCPUs (Intel Xeon).", "PBEsol single point, with a search for lower electronic states, in the DFT code, 3 runs (128 to 160 atoms): 16 to 24 s each on one H200.", "RPBE stresses of the perfect crystal, for its lattice, in the DFT code (2 atoms): 8 s on 16 vCPUs (AMD EPYC).", "RPBE single point, with a search for lower electronic states, in the DFT code (128 atoms): 231 s on 16 vCPUs (Intel Xeon).", "RPBE single point, with a search for lower electronic states, in the DFT code, 3 runs (128 to 160 atoms): 19 to 29 s each on one H200.", "r²SCAN single point, with a search for lower electronic states, in the DFT code, 4 runs (160 atoms): 49 to 106 s each on one H100.", "r²SCAN relaxation, 2 runs (160 atoms): 504 to 741 s each on 16 vCPUs (AMD EPYC, Intel Xeon).", "r²SCAN single point, with a search for lower electronic states, in the DFT code, 2 runs (160 atoms): 584 to 1,274 s each on 32 vCPUs (AMD EPYC, Intel Xeon).", "PBEsol single point, with a search for lower electronic states, in the DFT code, 3 runs (160 atoms): 24 to 32 s each on one H100.", "RPBE single point, with a search for lower electronic states, in the DFT code, 3 runs (160 atoms): 19 to 33 s each on one H100.", "r²SCAN relaxation (160 atoms): 16 s on one H200.", "r²SCAN relaxation, 4 runs (160 atoms): 17 to 32 s each on one H100."]}